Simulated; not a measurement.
{"material": "amorphous La₀.₈Hf₀.₂O₁.₆ on GaN", "family": "amorphous insulators on GaN and silicon carbide", "design": {"channel": "GaN", "host": "La", "guest": "Hf", "share": 0.2, "nitrogen": 0}, "what": "one cell of amorphous La₀.₈Hf₀.₂O₁.₆", "formula": "Hf7La28O56", "method": "Quenched from the melt with the learned potential PET-MAD, which also gave the vibrations, and relaxed with its cell in r²SCAN (our DFT code). The gap with vibrations is from one snapshot, so its difference from the gap at rest is noisy. A gap is at Γ. It passes over one filled level for every 20 anions, and up to as many empty ones that are spread over fewer than ten atoms. The optical permittivity is from r²SCAN in VASP.", "check_against_measurements": {"summary": "Barriers for holes were compared with 18 photoemission values from three groups, mostly of simple oxides on GaN. A change of insulator within one group's values was 0.63 eV off, against 1.03 eV for predicting no change, but among the metal oxides alone it was hardly better than predicting no change. Barriers for electrons failed the same check (1.6 eV off, no better than no change), and oxynitrides, the interface's own dipole and the other properties are unchecked.", "properties": {"barrier for holes": {"bar": "missed, with an error in a change of 0.63 eV, where 0.5 was allowed and predicting no change gives 1.03", "least_change_taken_as_resolved": "0.65 eV"}}, "failed": {"barrier for electrons": "an error in a change of 1.63 eV, against a bar of 0.50 and 1.60 for predicting no change"}}, "known_limit": "Against 12 measured cases on GaN and SiC, ten of this method's conduction edges were within about 0.8 eV, as often high as low. MgO's was about 3 eV too low, and that of an oxide of Al and Ti 1.5 eV too high. So a change in the barrier for electrons between insulators was no better than predicting none.", "caveats": ["By our own rule, a cell is partly crystallised if its cations' strongest Bragg peak is over half a perfect crystal's. Glassy ones have 0.15 to 0.4 of it, and some lie between.", "The hybrid's gaps of these glasses can miss those of real films by about 2 eV either way. Silica's is 9.9 eV against a measured 8.9 (Afanas'ev and Stesmans, 2000), and MgO's barriers on GaN are 2.3 eV for holes and 0.1 for electrons, against a measured 1.2 and 2.8 (Supardan and colleagues, 2019)."], "quench_ps": 14.1, "partly_crystallised": true, "density_g_cm3": 6.884, "optical_permittivity_zz": 4.321, "gap_ev": {"r2scan": 3.979, "hse06": 4.981, "dielectric_dependent_pbe0": 5.562, "dielectric_dependent_pbe0_with_vibrations": 5.652}, "cations": {"Hf": {"anions_around": 5.714, "median_bond_angstrom": 2.091}, "La": {"anions_around": 6.929, "median_bond_angstrom": 2.494}}, "largest_force_left_ev_angstrom": 0.053, "structure_from_learned_potential": {"lattice_angstrom": [[11.308, 0.0, 0.0], [0.0, 11.308, 0.0], [0.0, 0.0, 11.308]], "sites_fractional": [["La", 0.9458, 0.2684, 0.5815], ["O", 0.7625, 0.1339, 0.983], ["O", 0.0236, 0.7545, 0.4796], ["Hf", 0.628, 0.7943, 0.315], ["La", 0.5207, 0.5191, 0.8864], ["O", 0.6408, 0.9916, 0.2632], ["La", 0.6429, 0.7407, 0.6838], ["O", 0.1701, 0.3974, 0.8986], ["O", 0.0891, 0.8083, 0.7416], ["O", 0.139, 0.2294, 0.4999], ["O", 0.1698, 0.5148, 0.1297], ["La", 0.3698, 0.2699, 0.3989], ["O", 0.5623, 0.2051, 0.827], ["O", 0.4564, 0.8312, 0.3308], ["La", 0.2254, 0.8211, 0.4773], ["La", 0.3316, 0.6962, 0.1457], ["O", 0.3701, 0.5447, 0.2878], ["La", 0.9079, 0.786, 0.8774], ["Hf", 0.1828, 0.0121, 0.0247], ["O", 0.746, 0.6551, 0.9204], ["O", 0.012, 0.5971, 0.812], ["La", 0.4343, 0.0128, 0.2076], ["O", 0.6927, 0.4156, 0.9667], ["O", 0.5151, 0.73, 0.8527], ["O", 0.1604, 0.143, 0.7395], ["O", 0.7314, 0.8981, 0.9322], ["O", 0.2015, 0.7077, 0.3152], ["Hf", 0.6132, 0.7754, 0.0011], ["La", 0.8312, 0.4792, 0.7978], ["La", 0.1303, 0.482, 0.3371], ["La", 0.3092, 0.7609, 0.7741], ["La", 0.5051, 0.9685, 0.523], ["O", 0.7319, 0.4104, 0.2568], ["O", 0.9266, 0.596, 0.2803], ["La", 0.4013, 0.0742, 0.8074], ["O", 0.4105, 0.4622, 0.7086], ["O", 0.969, 0.4951, 0.5951], ["La", 0.9399, 0.2414, 0.9846], ["La", 0.7136, 0.2134, 0.3549], ["La", 0.2614, 0.3179, 0.0727], ["O", 0.4821, 0.8714, 0.0713], ["O", 0.9665, 0.354, 0.3767], ["O", 0.6272, 0.625, 0.3595], ["La", 0.2329, 0.3814, 0.6894], ["O", 0.8576, 0.7293, 0.6714], ["O", 0.4462, 0.3911, 0.0299], ["O", 0.0981, 0.9793, 0.5619], ["O", 0.863, 0.1774, 0.1905], ["La", 0.8934, 0.92, 0.5044], ["La", 0.0346, 0.1689, 0.3035], ["O", 0.5207, 0.4026, 0.4458], ["O", 0.2165, 0.9003, 0.1506], ["O", 0.2544, 0.6517, 0.9427], ["O", 0.268, 0.4341, 0.4925], ["O", 0.5041, 0.2273, 0.229], ["O", 0.1058, 0.1615, 0.0887], ["Hf", 0.0273, 0.6595, 0.6363], ["La", 0.5987, 0.2499, 0.0278], ["La", 0.5379, 0.4663, 0.2253], ["La", 0.8108, 0.5538, 0.1071], ["O", 0.9076, 0.9915, 0.7128], ["O", 0.5391, 0.6265, 0.0828], ["O", 0.8684, 0.2712, 0.785], ["O", 0.5739, 0.1556, 0.4983], ["O", 0.9458, 0.9435, 0.2863], ["O", 0.9443, 0.4461, 0.9958], ["O", 0.3395, 0.1094, 0.0218], ["O", 0.5729, 0.9659, 0.7185], ["O", 0.322, 0.0503, 0.4161], ["O", 0.0185, 0.9885, 0.9357], ["La", 0.8019, 0.9876, 0.1339], ["Hf", 0.0793, 0.9835, 0.7601], ["Hf", 0.2303, 0.1006, 0.5694], ["La", 0.417, 0.5749, 0.4927], ["O", 0.6515, 0.5288, 0.7037], ["O", 0.9886, 0.6891, 0.0412], ["O", 0.7245, 0.7776, 0.1593], ["O", 0.8776, 0.1208, 0.4575], ["O", 0.3239, 0.9553, 0.6467], ["O", 0.3647, 0.2137, 0.632], ["La", 0.5725, 0.3235, 0.6318], ["Hf", 0.1024, 0.5517, 0.9676], ["O", 0.2114, 0.6537, 0.6101], ["La", 0.8098, 0.5088, 0.4258], ["O", 0.4547, 0.7513, 0.5972], ["La", 0.0268, 0.7662, 0.2327], ["La", 0.7344, 0.0707, 0.7951], ["O", 0.2411, 0.9434, 0.8706], ["O", 0.2119, 0.3, 0.2692], ["O", 0.7573, 0.3354, 0.5312], ["O", 0.6879, 0.8478, 0.4743]]}, "structure_after_r2scan": {"lattice_angstrom": [[11.218, -0.117, 0.143], [-0.117, 11.677, 0.103], [0.143, 0.103, 11.116]], "sites_fractional": [["La", 0.9477, 0.2759, 0.5767], ["O", 0.7578, 0.1348, 0.9863], ["O", 0.0248, 0.7658, 0.4717], ["Hf", 0.6195, 0.7936, 0.3169], ["La", 0.5166, 0.5269, 0.8854], ["O", 0.6328, 0.9858, 0.2694], ["La", 0.6457, 0.7432, 0.6797], ["O", 0.1587, 0.3927, 0.8968], ["O", 0.0922, 0.8051, 0.7412], ["O", 0.1435, 0.2203, 0.5012], ["O", 0.1679, 0.5024, 0.1249], ["La", 0.3688, 0.2707, 0.3982], ["O", 0.5641, 0.1994, 0.8241], ["O", 0.4443, 0.8281, 0.3381], ["La", 0.2362, 0.8246, 0.457], ["La", 0.3311, 0.6952, 0.1421], ["O", 0.366, 0.5496, 0.2929], ["La", 0.9099, 0.7819, 0.8772], ["Hf", 0.1823, 0.012, 0.0284], ["O", 0.7439, 0.6578, 0.9204], ["O", 0.0151, 0.5952, 0.805], ["La", 0.4316, 0.0112, 0.2075], ["O", 0.6868, 0.4199, 0.9555], ["O", 0.5152, 0.7337, 0.8562], ["O", 0.1677, 0.1291, 0.746], ["O", 0.7349, 0.8979, 0.9353], ["O", 0.1919, 0.7035, 0.3022], ["Hf", 0.6154, 0.7753, 0.0028], ["La", 0.8302, 0.4828, 0.7918], ["La", 0.1285, 0.4813, 0.336], ["La", 0.3107, 0.7637, 0.7683], ["La", 0.5174, 0.9757, 0.5196], ["O", 0.7282, 0.4197, 0.2578], ["O", 0.922, 0.5951, 0.2864], ["La", 0.4044, 0.0688, 0.8069], ["O", 0.4077, 0.4557, 0.7129], ["O", 0.9677, 0.5071, 0.5812], ["La", 0.9378, 0.2512, 0.9861], ["La", 0.7189, 0.2259, 0.355], ["La", 0.2573, 0.3155, 0.067], ["O", 0.4849, 0.8634, 0.0803], ["O", 0.9666, 0.3461, 0.3725], ["O", 0.6193, 0.6294, 0.3675], ["La", 0.2322, 0.3646, 0.6928], ["O", 0.8612, 0.7294, 0.6669], ["O", 0.4436, 0.3951, 0.03], ["O", 0.1035, 0.9761, 0.5629], ["O", 0.8614, 0.1789, 0.1928], ["La", 0.8974, 0.9235, 0.5068], ["La", 0.0355, 0.1672, 0.3035], ["O", 0.5189, 0.4027, 0.4475], ["O", 0.22, 0.9132, 0.1634], ["O", 0.2589, 0.6447, 0.9381], ["O", 0.2593, 0.4316, 0.4986], ["O", 0.5078, 0.2282, 0.2287], ["O", 0.1031, 0.1592, 0.0822], ["Hf", 0.0307, 0.6644, 0.6274], ["La", 0.5951, 0.2555, 0.0232], ["La", 0.5309, 0.4681, 0.2266], ["La", 0.8106, 0.557, 0.1089], ["O", 0.91, 0.9793, 0.722], ["O", 0.5396, 0.6271, 0.0872], ["O", 0.8755, 0.2779, 0.7855], ["O", 0.5796, 0.1601, 0.5025], ["O", 0.9457, 0.9489, 0.2864], ["O", 0.9371, 0.4488, 0.9941], ["O", 0.3424, 0.1082, 0.0204], ["O", 0.5809, 0.966, 0.7171], ["O", 0.3288, 0.0545, 0.411], ["O", 0.02, 0.971, 0.9455], ["La", 0.8001, 0.9905, 0.1371], ["Hf", 0.0829, 0.9744, 0.7647], ["Hf", 0.234, 0.094, 0.5691], ["La", 0.4151, 0.5715, 0.503], ["O", 0.6526, 0.5365, 0.6935], ["O", 0.9931, 0.6811, 0.0417], ["O", 0.7272, 0.7795, 0.1642], ["O", 0.8766, 0.1232, 0.4675], ["O", 0.3315, 0.9554, 0.6421], ["O", 0.3663, 0.2112, 0.6316], ["La", 0.5702, 0.3217, 0.6368], ["Hf", 0.1019, 0.5487, 0.9644], ["O", 0.2151, 0.6656, 0.5944], ["La", 0.7957, 0.5172, 0.4347], ["O", 0.4572, 0.7483, 0.5995], ["La", 0.0157, 0.7679, 0.237], ["La", 0.739, 0.0681, 0.7976], ["O", 0.2447, 0.937, 0.8761], ["O", 0.213, 0.3001, 0.2674], ["O", 0.7581, 0.3413, 0.5363], ["O", 0.689, 0.8456, 0.4721]]}, "run_times": ["r²SCAN and HSE06 on the channel's crystal in our DFT code (4 atoms): 11 s on 16 vCPUs (Intel Xeon).", "melt, quench and vibrations of the glass with PET-MAD, 6 runs (91 atoms): 1,328 to 1,493 s each on 4 vCPUs (AMD EPYC).", "r²SCAN relaxation of the glass in our DFT code, 6 runs (91 atoms): 168 to 348 s each on 16 vCPUs (AMD EPYC, Intel Xeon).", "levels of the glass in our DFT code, once with HSE06 and twice with dielectric-dependent PBE0, 6 runs (91 atoms): 283 to 843 s each on 16 vCPUs (AMD EPYC, Intel Xeon).", "melt and quench of the insulator on the channel with PET-MAD, 10 runs (268 atoms): 1,113 to 5,757 s each on 16 vCPUs (AMD EPYC).", "r²SCAN relaxation of the stack in our DFT code, 10 runs (358 atoms): 402 to 1,560 s each on 16 vCPUs (Intel Xeon)."]}